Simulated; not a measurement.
{"formula": "BaPtIn6", "space_group": "P4/mmm", "property": "optical response and colour of a metal", "method": {"name": "r²SCAN", "program": "dft", "known_error": "In our tests on 21 metals, its reflectance near 633 nm missed the measured one by 4 percentage points in the median, but by 19 to 28 in copper, TiN and AuAl₂, and in an earlier test by 38 in VN."}, "notes": ["The spectrum is that of independent particles, without local fields or spin–orbit coupling. The free electrons' damping isn't calculated, but taken as 0.1 eV. The transitions between bands are smeared by 0.1 eV, and their lifetimes, which would smooth peaks and dips, are left out.", "A reflectance is a flat surface's at normal incidence, and the colour is that of its mirror reflection in daylight. They and ε are means over polarisations. The film is free-standing and has that mean ε, and the sunlight is AM1.5G. The sphere is far smaller than the wavelength, and a value for a range is a mean over photon energy.", "The lowest plasmon is taken as the first energy at which ε₁ rises through zero with an ε₂ under 2, or under 5 if that zero is sharp. The strongest peak of energy loss can lie far higher. Over 8 eV ε₁ often grazes zero, so the plasmon can be many eV wide, and another zero could have counted. Its energy hasn't been tested against measurement."], "structure": {"cell": {"a": 4.793, "c": 9.229}, "sites": [["Ba", "1a", 0, 0, 0], ["Pt", "1b", 0, 0, 0.5], ["In", "2h", 0.5, 0.5, 0.1517], ["In", "4i", 0, 0.5, 0.338]], "relaxed_in": "r²SCAN", "starting_structure": "a calculated one from the Open Quantum Materials Database"}, "values": {"unscreened_plasma_energy_of_free_electrons_eV": 4.81, "least_unscreened_plasma_energy_over_polarisations_eV": 3.42, "polarisation_of_plasmon_and_onset": "across c", "lowest_plasmon_eV": 11.18, "interband_onset_eV": null, "reflectance_percent": {"450 nm": 62, "550 nm": 61, "633 nm": 58, "650 nm": 58}, "permittivity_at_633_nm": {"ε1": -1.8, "ε2": 24}, "interband_ε2": {"0.5 eV": 59, "0.75 eV": 47, "1 eV": 29, "1.25 eV": 21, "1.5 eV": 18, "2 eV": 23, "3 eV": 15, "5 eV": 4.7}, "plasmonic_quality_−ε1/ε2_at_633_nm": 0.07, "colour_CIELAB": {"L*": 82, "a*": -1, "b*": -2, "C*": 2}, "sunlight_absorbed_by_an_opaque_piece_percent": 37, "daylight_through_a_10_nm_film_percent": 19, "width_of_hyperbolic_range_eV": 0.0, "absorption_of_a_small_sphere_in_water_um2_per_um3": {"400 to 700 nm": 13, "700 to 1350 nm": 6.0}, "mean_interband_ε2_from_800_to_2500_nm": 33}, "ground_state": {"method": "r²SCAN", "program": "dft", "energy_above_hull_meV_per_atom": 18, "magnetic_order": "none"}, "notes_on_the_results": {"notes": ["The free electrons' plasma energy is 4.81 eV (5.4 across c and 3.4 along c). The plasmon is given for light polarised across c, where the crystal conducts best. That polarisation's ε₁ first rises through zero at 1.48 eV, but with an ε₂ of 17 that is too damped to count as a plasmon. The lowest zero that is sharp, or has little loss, is the plasmon at 11.18 eV.", "Up to 8 eV, the mean ε₂ of the transitions between bands has a local peak of 25 at 1.9 eV. For light polarised across c, the ε₂ of the transitions between bands is already over 1 at 0.3 eV, the lowest energy that is looked at, so no onset is given. A clear window, in which it stays under 1 just above the plasmon, is looked for only where the plasmon lies under 5 eV.", "At 633 nm, by axis, ε is −5.2 + 26i across c and 5.0 + 20i along c. Depending on the polarisation, it reflects 62% across c and 50% along c, a contrast of 11 points by the unrounded values.", "The absorption of a small sphere of it in water has no strong, clear peak between 0.5 and 5 eV, but rises to 113 μm² per μm³ by 5 eV. The sphere's plasmon needs ε₁ near −3.5 and a small ε₂.", "From 1.82 eV to 2.61 eV, ε₁ is negative for one polarisation and positive for another, and that is the widest of several such stretches. But to count as hyperbolic it has to be larger in size than ε₂ in both, and no such range is 0.05 eV wide. Within that stretch it comes nearest at 2.10 eV, where ε is −5.6 + 24i across c and 5.4 + 23i along c."]}, "run_times": {"this_property": ["r²SCAN single point with independent-particle optics (8 atoms, 294 k-points, 69 empty bands, k·p interpolation between the k-points): 23 min on 4 vCPUs (AMD EPYC)."]}}